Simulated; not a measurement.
{"formula": "Sr2ScGaO5", "space_group": "Ima2", "property": "point defect", "of": {"defect": "Sc on Ga's site"}, "method": {"name": "HSE06 supercell at one k-point, with the atoms held where r²SCAN left them after a search in PBEsol, and corrected for its size", "program": "VASP 6.6.1, with our DFT code for the band gap and the permittivities, and pydefect 0.10.1 for the correction"}, "notes": ["Charges from +2 to −2 were calculated, in a supercell of 90 atoms whose images lie 11.8 Å apart. There, at one mean-value k-point, away from Γ, VASP relaxed 17 defect structures with PBEsol, and then, with r²SCAN, the best at each charge that the defect held. A relaxation stops, often at its first step in the second functional, once it is predicted to gain under 4 meV more in the first or 8 meV in the second, and that gain is counted. One that runs out of steps may have up to 50 meV left. The size correction (after Kumagai and Oba) uses a static permittivity of 12 to 21 by axis.", "An electron that might trap itself beside it wasn't sought.", "The remaining notes are on the crystal's structure and ground state.", "The gap in r²SCAN is typically 20 to 30% too narrow, by our tests."], "caution": "Some of these results are doubtful; see the notes after them.", "values": {"stable_charges": null, "transition_levels": null}, "structure": {"cell": {"a": 15.112, "b": 5.925, "c": 5.697}, "sites": [["Sr", "8c", 0.1116, 0.0205, 0], ["Sc", "4a", 0, 0, 0.4937], ["Ga", "4b", 0.25, 0.5722, 0.0238], ["O", "4b", 0.25, 0.6592, 0.3447], ["O", "8c", 0.012, 0.7465, 0.2459], ["O", "8c", 0.1441, 0.0663, 0.4721]], "relaxed_in": "r²SCAN", "starting_structure": "a calculated one from the Materials Project"}, "ground_state": {"method": "r²SCAN", "program": "our DFT code", "energy_above_hull_meV_per_atom": 0, "magnetic_order": "none"}, "notes_on_the_results": {"notes": ["VASP then ran HSE06 on two of the defect's structures and on the perfect cell, with the atoms held. Those are the states that were stable in r²SCAN or might become so, with any other spin that lay lowest in PBEsol but that neither of the two could hold, and the hybrid hasn't tested any other charge. The valence-band top is the perfect cell's highest level, moved by r²SCAN's step from its k-point to the true top, and the gap of 4.5 eV is HSE06's by our DFT code.", "Its levels in HSE06 aren't settled, since the study in r²SCAN, with self-interaction taken out, traps a hole on it, and the hybrid binds it less than that study does, and by under 0.6 eV if at all, on a structure from that study.", "Counting from the valence-band top, the study from r²SCAN's energies, in the same gap, has (+1/0) at 0.46 eV. That study's energy at a charge of +1 isn't plain r²SCAN's, whose self-interaction tends to spread a carrier. The trapped hole's energy is taken from its orbital, as calculated in the same structure without that carrier. Not all of that study's levels are settled.", "These further numbers aren't settled. By HSE06's own states, at +1 and 0, (+1/0) lies 0.09 eV above the valence-band top."], "on_the_method": {"known_error": "This sort of defect wasn't checked systematically, but donors' levels deeper than 0.1 eV were 0.3 eV from measured ones on average, and anion vacancies' 0.5 eV."}}, "run_times": {"this_property": ["Our DFT code, r²SCAN single point (18 atoms, 32 k-points): 11 s on 4 vCPUs (AMD EPYC).", "Our DFT code, HSE06 single point (18 atoms, 32 k-points): 54 s on 16 vCPUs (AMD EPYC).", "Our DFT code, r²SCAN single point with band energies (18 atoms, 75 k-points, bands at 4 k-points): 16 s on 4 vCPUs (AMD EPYC).", "Our DFT code, r²SCAN DFPT Γ-point phonons, permittivity and Born charges with their ground state (18 atoms, 32 k-points, further k-points of its own for the field's response): 6.7 min on 4 vCPUs (AMD EPYC 7R43).", "pydefect, finite-size charge corrections, 21 runs: 2 to 4 s each on 4 vCPUs, summing to 55 s.", "Its runs, timed or not, include those on the perfect crystal, and the semilocal search for the defect's structures."]}}